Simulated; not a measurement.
{"formula": "NiGaV3Se8", "space_group": "R3m", "property": "altermagnetism and spin splitting", "method": {"name": "r²SCAN", "program": "dft", "known_error": "Its classing of a given order agreed with a second analysis for all 137 antiferromagnets in our tests, so it is as sure as the calculated order and structure."}, "notes": ["These values belong to the calculated collinear order, which may well not be the real one, and another order would have others.", "In the calculated order, spins are parallel out to 3.32 Å, and opposed in all of the Ni–V pairs at 3.96 Å and in none of the V–V pairs at 4.12 Å. The real crystal's pattern can be another.", "The remaining notes are on the crystal's structure and ground state.", "r²SCAN's large moments can open a gap in a chalcogenide or pnictide of Fe, Co or Ni that is really a metal, as FeSe is, though a real gap may also be over twice as wide.", "r²SCAN can choose the wrong magnetic order, or give one to a crystal that really has none."], "caution": "The crystal's structure or ground state is in some doubt; see the notes after the results.", "values": {"is_altermagnet": false, "largest_spin_moment_within_a_sphere_μB": 1.54}, "structure": {"cell": {"a": 7.232, "c": 17.883}, "sites": [["Ni", "3a", 0, 0, 0], ["Ga", "3a", 0, 0, 0.3799], ["V", "9b", 0.1434, 0.8566, 0.8439], ["Se", "3a", 0, 0, 0.2439], ["Se", "3a", 0, 0, 0.7518], ["Se", "9b", 0.1521, 0.8479, 0.0923], ["Se", "9b", 0.1671, 0.8329, 0.5908]], "relaxed_in": "r²SCAN", "starting_structure": "a calculated one, made by putting other elements into a structure from the Materials Project or the Crystallography Open Database and relaxing it with the learned potential PET-OMat"}, "ground_state": {"method": "r²SCAN", "program": "dft", "energy_above_hull_meV_per_atom": 5, "magnetic_order": "antiferromagnetic", "kind_of_order_is_decided_in_this_method": false}, "notes_on_the_results": {"notes": ["It isn't an altermagnet, since a translation takes one spin's atoms to the other's, which makes the two spins' bands the same at every k-point. None of the orders that were searched is one.", "The remaining notes are on the crystal's structure and ground state.", "The magnetic order is undecided, since the lowest states are too close to rank with confidence.", "The Ni ions lie on a symmetry axis and, by a rough count from the net moment, may have their d level partly filled, and no run started from a Jahn–Teller distortion that alternates from ion to ion. So r²SCAN could have missed a gap that needs such a distortion, or an order of the orbitals or charges."]}}